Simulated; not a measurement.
{"film": "amorphous In–Ga–Zn oxide (In:Ga:Zn = 5:1:6)", "defect": "one F in place of an O", "series": "F atoms in place of O in amorphous In–Ga–Zn oxide (In:Ga:Zn = 5:1:6), from site to site", "method": "Plane-wave PAW DFT in our DFT code, at the one k-point (¼, ¼, ¼) and at the film's own fixed lattice. r²SCAN found the structures, with the middle of a smooth cutoff at 330 eV in the searches and then at 540 eV. HSE06, DD-PBE0 and HISS are single points at those structures, at 510 eV. DD-PBE0 has 1/ε∞ = 0.256 of exact exchange, by the film's calculated ε∞, and HISS is a double range-separated hybrid. An even number of electrons was relaxed without spin, and then tested for a lower magnetic state in r²SCAN, but not in the hybrids. \"HSE06, relaxed\" is no single point, but has each structure converged again in HSE06. At each charge DFT relaxed starting structures about the site. Where a first round of those gave a form of the wanted sort, with an even number of electrons, a learned potential proposed more. The lowest form of that sort was taken, which needn't be the lowest in the cell. Where hops were searched, it then settled, step by step, into any lower minimum that it reaches with its charge kept, either over less than 0.2 eV or, if that minimum is no hop away, by a way no higher than its lowest hop. The film wasn't annealed about it. At +1 it's the ion F⁻ at the chosen O's site, or within 2.5 Å of it. At −1, r²SCAN searched for a form that traps two further electrons on metals, of which one lies within 4.2 Å of that site or of the ion. Where there is none, or the level (+1/−1) lies over the conduction edge, it's a shallow donor as far as this search shows, and any such trap is at most metastable. Its starts had the ion at or beside its site, so that form and level are for an ion that has had no time to diffuse away. Parting into a neutral vacancy and a distant ion is often lower, and is estimated apart, where both were calculated. That adds the vacancy's formation energy to that of the added ion that is its cell's lowest in r²SCAN, with no interaction or barrier. Charge 0 wasn't searched, since all three traps of one electron that we tested gave it to the band in a larger cell. A formation energy has the Fermi level at the same method's conduction edge, counts F from ½F₂ and O from ½O₂ at rest, and has Kumagai and Oba's correction for a charge's images. A level (q/q′) is the Fermi level at which those charges' lowest forms tie. Unless they say otherwise, levels are counted from the same method's conduction edge in the perfect cell, with its atoms at rest, so a positive one is in the band. The valence edge is that cell's highest filled level, and a level under it means that the holes would rather be in the band. Two charges' forms may lie at different places, and what is calculated from both then includes the energy of that move. The edges are from a 2×2×2 mesh through Γ. Electrons that spread over more than a quarter of the atoms are the band's, and give no value. Atoms' charges and spins, lengths and harmonic wavenumbers are r²SCAN's, the last with all but the defect's own atoms held. A free energy adds the ideal gases, those atoms' modes and an O₂'s spin states, less the chosen O's three modes for each O of the film that those atoms include or replace, and no other change in the film's vibrations or edges. To see whether the glass itself had relaxed, each of r²SCAN's forms was undone and relaxed, which can miss a gain. A form one hop away wasn't, and may include one. It's the end of a hop that was recorded, and others may end lower. In, Ga and Zn count as bonded to O, F or N within 2.65, 2.35 and 2.5 Å, and to Cl within 0.35 more. Two anions are bonded within 2.1 Å, or 2.3 with Cl. A metal's count of O leaves out an added O₂. Its bond to O is broken or made if it passes that length by 0.15 Å on both sides. Coordinates are in Å from the middle of the defect's anions, or from the O that has most of a lone hole, as are a form's distances to the chosen site and to other forms. The film's change leaves out any atom that is added or taken out, with its bonds.", "film's_making": "The film is modelled by 7 cubic, periodic and stoichiometric cells of 162 atoms, with no surface and no hydrogen of their own. A learned potential cooled each from a melt, at 10 K/ps from 1,900 to 700 K, at no pressure. 1 more of this film's cells was dropped for beginning to crystallise. r²SCAN relaxed the cells to zero pressure, though a cube keeps a shear stress of about 1 GPa, and aged them: it put a vacancy (neutral, and +2) or a proton at each O, or a hydride beside each metal atom, relaxed, undid that and relaxed again, and kept any form that was over 0.04 eV lower with no O–O or metal–metal bond. A wider search can still find lower ones. A sputtered or ALD film isn't made so, and its structure may differ.", "known_errors": "At 30 sites of ten such defects in three compositions, r²SCAN's search was repeated with up to twice the starts and other random shakes. Of their 55 forms, 51 kept their energy within 0.05 eV. The other four differed by 0.3 to 0.5 eV (20 to 35% of r²SCAN's mean gap), two each way, so a search can miss a lower form. The two that fell were among the five traps beside F or Cl, so the level (+1/−1) may well be too high, there by 0.15 eV. In cells four times as large, relaxed again in r²SCAN at the lower cutoff and with no new search, 55 formation energies moved by 0.13 eV, and 39 levels by 0.12 (root mean squares; both about 9% of that gap). Those of charged added O, of two holes and of two trapped electrons moved by up to 0.5. At the same structures, 16 r²SCAN levels differed in VASP by 0.04 eV, and 47 formation energies by 0.08 (root mean squares; 3 and 6% of that gap). From each method's conduction edge, 27 two-electron levels of added O, and of N, F or Cl in an O's place, lay on average 0.60 eV higher in r²SCAN than in the RPA with G₀W₀'s edge, and 0.42 higher in HSE06 (20 and 14% of G₀W₀'s gap). DD-PBE0's and HISS's differed from the RPA's by 2 and 4% of it (root mean squares).", "lab_check": "No energy or level of this defect in an amorphous film was compared with a measurement, so those and their trends with composition are unchecked. In crystals, the enthalpies of making ZnF₂ and GaF₃ from their metals' oxides and F₂, with O₂ given off, were compared with measured ones, at 298 K and with r²SCAN's harmonic modes. HSE06's were 2.5% off (0.05 eV for each F; a root mean square), within our bar of 0.2 eV, r²SCAN's and DD-PBE0's 3%, and HISS's 6%. In crystalline In₂O₃ and ZnO, r²SCAN's search found no form that traps further electrons. That agrees with measured films of In₂O₃ and (Mg,Zn)O, in which F is a shallow donor, though most of their F gives no carrier. HSE06's gap of amorphous InGaZnO₄ is 21% under measured ones, and DD-PBE0's and HISS's are 8 to 9% over.", "cell": {"atoms": "In30 Ga6 Zn36 O90", "side_Å": 12.75, "film's_density_g/cm³": 6.14}, "site": "cell 4, site 81 (In2Zn2), an O that was chosen at random, apart from its cell's others", "that_O_in_the_perfect_film": {"its_metals_(and_how_many_O_each_has)": "Zn at 2.02 Å (4 O), In at 2.14 Å (5 O), Zn at 2.24 Å (5 O), In at 2.36 Å (6 O)", "Bader_charge_e": -1.3, "electron's_potential_energy_over_the_mean_at_O_eV": 0.28, "atoms_within_3.5_Å_of_it_xyz": "O 0.00 0.00 0.00; Zn -1.53 -0.22 1.30; In 1.06 -1.56 1.03; Zn 1.55 1.52 0.57; In 0.47 0.43 -2.28; Zn -1.28 2.32 -0.01; O 1.71 0.11 2.16; O -1.25 1.60 -1.89; O 1.86 1.80 -1.40; O -0.63 -2.76 1.33; O 1.09 -1.61 -2.56; O 0.37 3.14 0.72; O -2.46 1.64 1.38; O 2.65 -1.92 -0.27; O -1.04 -0.62 3.17; O -3.23 -1.10 0.75"}, "cell's_gap_eV": {"r²SCAN": 1.13, "HSE06": 2.22, "DD-PBE0": 2.97, "HISS": 3.11, "HSE06, relaxed": 2.28}, "calculated_static_permittivity_in_the_correction": 13.6, "charges": [{"charge": "+1", "starting_structures": "23", "it_is": "a fluoride ion", "its_anions": [{"atom": "F", "its_metals_(and_how_many_O_each_has)": "Zn at 2.06 Å (3 O), In at 2.20 Å (4 O)", "Bader_charge_e": -0.81}], "from_the_chosen_site_Å": 0.41, "film's_change": {"furthest_move": "Zn by 0.99 Å", "move_over_0.5_Å": "1 Zn and 1 O", "bonds_broken": "1 In–O and 1 Zn–O", "bonds_made": "1 Zn–O"}, "atoms_within_3.5_Å_xyz": "F 0.00 0.00 0.00; Zn -1.49 -0.10 1.42; In 1.35 -1.38 1.06; Zn -0.97 2.55 -0.05; O -0.91 1.80 -1.90; O 1.94 0.42 1.95; O -0.37 -2.53 1.30; In 0.80 0.82 -2.64; Zn 2.04 2.00 0.51; O -2.18 1.83 1.29; O 1.38 -1.26 -2.67; O -0.73 -0.40 3.15; O -3.07 -0.93 0.69; O 2.13 2.04 -1.49; O 2.87 -1.63 -0.34", "its_own_atoms'_wavenumbers_cm⁻¹": [321, 261, 159], "formation_energy_eV": {"r²SCAN": -1.8, "HSE06": -1.64, "DD-PBE0": -1.32, "HISS": -1.34, "HSE06, relaxed": -1.6}, "of_which_the_images'_correction_in_r²SCAN_eV": 0.1, "to_add_for_a_free_energy_eV": {"against": "1 bar of F₂ and 0.2 bar of O₂", "100 °C": -0.06}}, {"charge": "−1", "starting_structures": "52, of which 42 shared their charge with a band, or had no bond to hold it", "it_is": "a fluoride ion, with two electrons trapped near it", "its_anions": [{"atom": "F", "its_metals_(and_how_many_O_each_has)": "In at 2.29 Å (5 O), In at 2.37 Å (5 O), In at 2.40 Å (5 O)", "Bader_charge_e": -0.83}], "trapped_electrons": {"of_the_highest_filled_level": "In with 3 O has 21% (and gains 0.67 e), Zn with 3 O has 10% (and gains 0.23 e)", "closest_of_those_metals": "In–Zn at 2.65 Å, against 2.93 in the perfect film"}, "from_the_chosen_site_Å": 2.19, "film's_change": {"furthest_move": "In by 0.74 Å", "move_over_0.5_Å": "1 In", "bonds_broken": "1 In–O"}, "atoms_within_3.5_Å_xyz": "F 0.00 0.00 0.00; In 0.61 -1.32 -1.77; In -1.33 1.52 -1.25; In -1.84 -1.44 0.55; O 0.31 0.74 -2.55; O -0.58 -2.54 -0.60; O -2.48 -0.20 -1.09; In 2.03 0.08 1.81; O 0.25 2.75 -0.59; O -1.95 0.07 2.04; Zn -0.32 0.98 2.67; O 2.52 -0.29 -1.40; In 1.95 1.81 -1.38; O 0.88 -1.60 2.56", "its_own_atoms'_wavenumbers_cm⁻¹": [269, 258, 213], "trapped_electrons'_Kohn–Sham_level_from_the_conduction_edge_eV": {"r²SCAN": 0.1, "HSE06": -0.35, "DD-PBE0": -1.02, "HISS": -0.7, "HSE06, relaxed": -0.49}, "formation_energy_eV": {"r²SCAN": 0.11, "HSE06": 0.03, "DD-PBE0": -0.28, "HISS": -0.15, "HSE06, relaxed": -0.01}, "of_which_the_images'_correction_in_r²SCAN_eV": 0.07, "to_add_for_a_free_energy_eV": {"against": "1 bar of F₂ and 0.2 bar of O₂", "100 °C": -0.06}}], "between_the_charges'_forms_in_r²SCAN_Å": {"+1 and −1": 1.9}, "levels_from_the_conduction_edge_eV": {"(+1/−1)": {"r²SCAN": 0.95, "HSE06": 0.83, "DD-PBE0": 0.52, "HISS": 0.6, "HSE06, relaxed": 0.79}}, "stablest_of_these_charges_at_the_conduction_edge,_before_any_hop": {"r²SCAN": "+1", "HSE06": "+1", "DD-PBE0": "+1", "HISS": "+1", "HSE06, relaxed": "+1"}, "those_methods_agree_on_it": true, "formation_energy_of_this_site's_bare_vacancy,_before_any_settling_elsewhere,_by_charge_eV": {"+2": {"r²SCAN": 2.32, "HSE06": 2.54, "DD-PBE0": 3.21, "HISS": 3.58, "HSE06, relaxed": 2.58}, "0": {"r²SCAN": 3.06, "HSE06": 2.82, "DD-PBE0": 2.85, "HISS": 3.18, "HSE06, relaxed": 2.82}}, "energy_of_filling_it_from_½F₂,_with_electrons_at_the_conduction_edge_eV": {"from charge 0 to +1": {"r²SCAN": -4.86, "HSE06": -4.46, "DD-PBE0": -4.16, "HISS": -4.52, "HSE06, relaxed": -4.42}, "from charge +2 to +1": {"r²SCAN": -4.12, "HSE06": -4.17, "DD-PBE0": -4.53, "HISS": -4.92, "HSE06, relaxed": -4.18}}, "if_it_parts_into_that_vacancy_and_a_distant_ion": {"added_ions_compared_in_this_cell": 2, "formation_energy_of_the_lowest_at_−1_eV": {"r²SCAN": -3.16, "HSE06": -3.11, "DD-PBE0": -3.45, "HISS": -3.72, "HSE06, relaxed": -3.13}, "its_sum_with_the_neutral_vacancy's_eV": {"r²SCAN": -0.1, "HSE06": -0.29, "DD-PBE0": -0.61, "HISS": -0.55, "HSE06, relaxed": -0.31}, "that_sum_over_the_searched_form_at_−1_eV": {"r²SCAN": -0.21, "HSE06": -0.32, "DD-PBE0": -0.32, "HISS": -0.4, "HSE06, relaxed": -0.3}, "level_(+1/−1)_with_that_sum,_from_the_conduction_edge_eV": {"r²SCAN": 0.85, "HSE06": 0.67, "DD-PBE0": 0.36, "HISS": 0.4, "HSE06, relaxed": 0.64}}, "notes": ["At charge +1, this is the form into which it settled while its hops were searched, 0.02 eV under the first search's lowest in r²SCAN. ", "At charge −1 the ion lies 2.2 Å from its site, so that form may be better seen as an added ion near a neutral vacancy.", "At charge −1, in r²SCAN, the highest filled level lies over the conduction edge or within 0.3 eV of it, so in a larger cell the band may take its electrons.", "In r²SCAN, HSE06, DD-PBE0, HISS and relaxed HSE06 it's a shallow donor here, unless the ion can leave its site behind, and this form at −1 is at most metastable."], "note_on_the_runs": "A run of rough relaxations has up to four, with the time of all and the steps of the longest.", "run_times": ["rough r²SCAN relaxations of a search, in our DFT code, 31 runs (162 atoms): 81 to 1,802 s each on 4 vCPUs (AMD EPYC, Intel Xeon).", "relaxations with a learned potential, and not DFT (162 atoms): 5 s on one shared H100.", "r²SCAN relaxation and single point, in our DFT code, 4 runs (162 atoms): 188 to 616 s each on 8 vCPUs (AMD EPYC, Intel Xeon).", "single points in HSE06, DD-PBE0, HISS, with the search for lower states, in our DFT code, 3 runs (162 atoms): 45 to 54 s each on one H100.", "HSE06 relaxation and single point, in our DFT code, 3 runs (162 atoms): 30 to 51 s each on one H100.", "r²SCAN force constants by finite differences, in our DFT code, 4 runs (162 atoms): 142 to 503 s each on 8 vCPUs (AMD EPYC, Intel Xeon).", "the molecule F₂ in each method, with its modes, in our DFT code (2 atoms): 209 s on 8 vCPUs (AMD EPYC 9755).", "the molecule O₂ in each method, in our DFT code (2 atoms): 66 s on one H200.", "rough r²SCAN relaxations of a search, in our DFT code (162 atoms): 12 s on one H200.", "r²SCAN relaxation and single point, in our DFT code (162 atoms): 12 s on one H200.", "single points in HSE06, DD-PBE0, HISS, with the search for lower states, in our DFT code (162 atoms): 39 s on one H200.", "HSE06 relaxation and single point, in our DFT code (162 atoms): 19 s on one H200.", "single points in r²SCAN, HSE06, DD-PBE0, HISS, with the search for lower states, in our DFT code (162 atoms): 144 s on one H200.", "single points in HSE06, with the search for lower states, in our DFT code (162 atoms): 42 s on one H200."]}